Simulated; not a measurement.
{"formula": "CdSe", "space_group": "P6_3mc", "property": "lattice thermal conductivity", "of": {"temperature_K": 600}, "method": {"name": "the phonons' Boltzmann equation with three-phonon, four-phonon and isotope scattering, and wave-like tunnelling between branches, on forces from r²SCAN+rVV10", "program": "The DFT code, phono3py 4.13 and FourPhonon 1.3, with our own scripts for the force constants", "known_error": "In our tests near 300 K, some in PBEsol, crystals that were too anharmonic for this method or had imaginary modes came out at 0.3 to 4 times the measured value."}, "notes": ["Wavevectors q are in the reciprocal axes of the conventional cell."], "caution": "Some of these results are doubtful; see the notes after them.", "values": {"conductivity_W_per_m_K": null}, "structure": {"cell": {"a": 4.317, "c": 7.041}, "sites": [["Cd", "2b", "1/3", "2/3", 0], ["Se", "2b", "1/3", "2/3", 0.3759]], "relaxed_in": "r²SCAN+rVV10", "starting_structure": "a measured one from the Crystallography Open Database"}, "ground_state": {"method": "r²SCAN+rVV10", "program": "dft", "energy_above_hull_meV_per_atom": 0, "magnetic_order": "none"}, "notes_on_the_results": {"notes": ["The conductivity isn't settled at 600 K, since in displacements as large as thermal motion's the cubic forces are 34.5% of the harmonic ones, and we trust this perturbation theory only up to 30%. The fitted force constants give no imaginary phonon.", "The solution itself came to 1.92 W/(m K), as a mean over directions. That and the figures below may be far off, and count as no values. In our tests, crystals that were too anharmonic mostly came out at 0.4 to 0.9 times their measured conductivities, but CuI at 4 times. The force constants were fitted to the forces in 108 randomly displaced supercells, with Born charges found by perturbation theory with r²SCAN.", "By direction, the solution came to 1.85 W/(m K) in the plane of a and b, and 2.05 along c.", "The heat capacity is 1.44 MJ/(m³ K). In displacements as large as classical thermal motion's, the cubic forces are 35% of the harmonic ones. The strongest bonds set that figure, which says little of a loosely held atom. Over all the modes, most of which carry little heat, the phonons' widths are on average 7.0% of their frequencies, and would be 3.9% without four-phonon scattering. Four-phonon collisions make 53% of the scattering of those that carry the heat.", "Half of the heat is carried by phonons below 31 cm⁻¹, and nine tenths below 91, in a spectrum that reaches 206 and whose widest gap runs from 133 to 165. Half is carried by free paths of over 23 nm, in modes that hold 1.6% of the heat capacity. Half is carried by phonons that are faster than 1.5 km/s, and half by those that live longer than 12 ps. These medians follow whichever modes still carry the heat, so more scattering can raise them.", "By frequency, in steps of 20 cm⁻¹ from zero, the shares of the heat are 31, 34, 17, 6, 3 and 8%, with 1% above 120. By branch, counted from the lowest at each wavevector, the first 6 carry 25, 29, 14, 6, 22 and 3%, and the other 6 together 1%.", "These are the 8 modes with the largest shares of the heat on this mesh of 3,971 wavevectors, each with its number of equivalent wavevectors, its frequency, speed and lifetime, and their joint share: branch 3 at q = (1/19, 0, 0), ×6, 17 cm⁻¹, 3.5 km/s, 67 ps, 4.6%; branch 2 at q = (1/19, 0, 1/11), ×12, 10 cm⁻¹, 2.1 km/s, 80 ps, 3.5%; branch 3 at q = (1/19, 0, 1/11), ×12, 22 cm⁻¹, 3.5 km/s, 21 ps, 2.4%; branch 1 at q = (1/19, 0, 1/11), ×12, 9 cm⁻¹, 1.4 km/s, 120 ps, 2.3%; branch 2 at q = (1/19, 0, 0), ×6, 7 cm⁻¹, 1.4 km/s, 180 ps, 2.0%; branch 1 at q = (1/19, 0, 0), ×6, 7 cm⁻¹, 1.4 km/s, 140 ps, 1.6%; branch 5 at q = (2/19, 1/19, 2/11), ×24, 53 cm⁻¹, 3.2 km/s, 9.9 ps, 1.4%; branch 3 at q = (0, 0, 1/11), ×2, 17 cm⁻¹, 3.9 km/s, 44 ps, 1.2%. The modes nearest Γ also stand for the longer waves that the mesh misses, so their shares, and those of the lowest frequencies, depend on the mesh. The four-phonon rates are sampled at random, so the lifetime and share of a mode that is scattered mostly that way can be far off.", "It would be 1% higher with one isotope of each element, and 1% lower by relaxation times, which treat every collision as resisting the flow. Tunnelling between modes gives 5% of it, or 0.11 W/(m K), which is left out of the shares of the heat above. Tunnelling isn't calculated again for any figure in grains, with one isotope or without four-phonon scattering. Our own correction for the longest sound waves, which phono3py's mesh samples poorly, gives 8% of the conductivity. In grains of 100 nm, whose walls scatter every phonon, it is 1.40 W/(m K), or 73% as much. No value is given without four-phonon scattering, since it came out over three times as high or unphysical, as can happen where a mode has almost no three-phonon decay on the mesh.", "At 600 K its phonons are strongly damped. Heat then also shifts their frequencies, which is left out, and can change the value by a third or more.", "A separate calculation of its harmonic spectrum, by frozen waves, found no imaginary mode at its own wavevectors.", "The remaining notes are on the crystal's structure and ground state.", "At its size, the gap in r²SCAN+rVV10 is typically 20 to 40% too narrow, by our tests, and can be under half the real one."]}, "run_times": {"this_property": ["Drawing of randomly displaced supercells: 1 s on 4 vCPUs (AMD EPYC).", "r²SCAN+rVV10 single point, 56 runs: from 11 s (20 atoms, 18 k-points) to 53 s (32 atoms, 18 k-points) on 16 vCPUs, summing to 21 min.", "r²SCAN+rVV10 single point, 56 runs: from 26 s (16 atoms, 18 k-points) to 2.0 min (28 atoms, 8 k-points) on 4 vCPUs (AMD EPYC), summing to 60 min.", "r²SCAN DFPT permittivity and Born charges with their ground state (4 atoms, 245 k-points, 1,568-point k-mesh for the field's response in a reduced basis): 3.5 min on 4 vCPUs (Intel Xeon).", "phono3py and FourPhonon, phonon Boltzmann transport with three-phonon scattering and randomly sampled four-phonon processes, after a fit of force constants to given forces (4 atoms, 3,971 three-phonon q-points): 3.4 min on 16 vCPUs (AMD EPYC).", "Together these used 11 vCPU-hours."]}}